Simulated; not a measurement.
{"formula": "Rb3(B12H12)Br", "space_group": "R-3m", "property": "effective masses", "method": {"name": "r²SCAN without spin–orbit coupling or phonons, as the bare bands' conductivity masses, averaged over each edge's carriers at 300 K", "program": "The DFT code and BoltzTraP2 26.3.1", "known_error": "We have no test on bands as narrow as its holes', whose masses depend strongly on the functional, and whose real carriers often hop as small polarons, while in our tests the electrons' masses of 12 semiconductors were 8% off HSE06's."}, "notes": ["A carrier's mass is the harmonic mean over directions.", "The distance to the next band is the least at one k-point, among the states within 0.1 eV of the edge.", "Coordinates of k are in the reciprocal axes of the conventional cell.", "The remaining notes are on the crystal's structure and ground state.", "The gap in r²SCAN is typically 20 to 30% too narrow, by our tests."], "values": {"electron_mass_mₑ": 0.44, "electron_masses_by_direction_mₑ": {"in the ab plane": 0.42, "along c": 0.49}, "electron_density_of_states_mass_mₑ": 0.43, "effective_density_of_conduction_states_at_300_K_per_cm3": 7.1e+18, "conduction_bottom_at": "Γ", "distance_to_the_next_conduction_band_eV": 0.69, "hole_mass_mₑ": 3.5, "hole_masses_by_direction_mₑ": {"in the ab plane": 3.2, "along c": 4.3}, "hole_density_of_states_mass_mₑ": 8.9, "effective_density_of_valence_states_at_300_K_per_cm3": 6.7e+20, "valence_top_at": "zone-boundary point k = (0.5, 0, 0.5)", "distance_to_the_next_valence_band_eV": 0.0}, "structure": {"cell": {"a": 10.175, "c": 11.386}, "sites": [["Rb", "9d", 0.5, 0, 0.5], ["B", "18h", 0.058, 0.942, 0.3822], ["B", "18h", 0.0941, 0.9059, 0.528], ["H", "18h", 0.0991, 0.9009, 0.2988], ["H", "18h", 0.1608, 0.8392, 0.5493], ["Br", "3a", 0, 0, 0]], "relaxed_in": "r²SCAN", "starting_structure": "a calculated one from the Materials Project"}, "ground_state": {"method": "r²SCAN", "program": "dft", "energy_above_hull_meV_per_atom": 0, "magnetic_order": "none"}, "run_times": {"this_property": ["r²SCAN single point with band energies, 5 runs (28 atoms, 32 k-points): from 7 s (bands at 28 k-points) to 19 s (bands at 320 k-points) on 16 vCPUs (AMD EPYC), summing to 72 s.", "BoltzTraP2, band interpolation and Boltzmann transport (28 atoms, 4 bands, 409 irreducible k-points): 4 s on 4 vCPUs (AMD EPYC).", "Together these used 19 vCPU-minutes."]}}